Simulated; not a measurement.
{"formula": "K3Bi2InS6", "space_group": "C2/m", "property": "electric field gradients and quadrupole couplings", "method": {"name": "r²SCAN+rVV10", "program": "dft", "known_error": "In our tests on 74 crystals, 83 quadrupole couplings of various elements lay typically 10% from the measured ones, and within 25% four times in five, though small ones can be far off."}, "notes": ["The gradients are for atoms at rest. Vzz is the tensor's principal value of largest size. A coupling is the size of eQVzz/h, for the isotope's tabulated quadrupole moment Q (Stone, IAEA, INDC(NDS)-0833, 2021, and for Bi arXiv:2503.19488). A site's number counts its element's sites in the structure's order. The gradients are calculated with harder PAW data than usual, which can change the gradients at elements other than Bi by about a tenth.", "Spin–orbit coupling is left out, which can move the gradients at and beside Bi and In. In our tests it moved some heavy elements' by next to nothing, and Bi's in Bi₂Se₃ by over half.", "The remaining notes are on the crystal's structure and ground state.", "Without spin–orbit coupling, the gap in r²SCAN+rVV10 of a compound of Pb, Bi or Po can be far wider than the real one, as it is in PbTe and Bi₂Te₃.", "With spin–orbit coupling a gap in r²SCAN+rVV10 is usually too narrow, so it needn't be nearer the real one than the gap without."], "caution": "Some of these results are doubtful; see the notes after them.", "values": {"sites": {"K1": {"Vzz_1e21_V_per_m2": -1.97, "asymmetry": 0.23, "isotope": "39K", "quadrupole_coupling_size_MHz": 2.87, "highest_NQR_line_MHz": 1.45}, "K2": {"Vzz_1e21_V_per_m2": -1.77, "asymmetry": 0.01, "isotope": "39K", "quadrupole_coupling_size_MHz": 2.58, "highest_NQR_line_MHz": 1.29}, "Bi": {"Vzz_1e21_V_per_m2": 1.96, "asymmetry": 0.05, "Vzz_axis": "at 56° to its shortest bond (to S)", "isotope": "209Bi", "quadrupole_coupling_size_MHz": 20.0, "highest_NQR_line_MHz": 3.33}, "In": {"Vzz_1e21_V_per_m2": 1.28, "asymmetry": 0.19, "isotope": "115In", "quadrupole_coupling_size_MHz": 23.9, "highest_NQR_line_MHz": 3.96}, "S1": {"Vzz_1e21_V_per_m2": 2.29, "asymmetry": 0.93, "isotope": "33S", "quadrupole_coupling_size_MHz": 3.85, "highest_NQR_line_MHz": 2.19}, "S2": {"Vzz_1e21_V_per_m2": 2.32, "asymmetry": 0.98, "isotope": "33S", "quadrupole_coupling_size_MHz": 3.89, "highest_NQR_line_MHz": 2.23}}}, "structure": {"cell": {"a": 7.001, "b": 12.124, "c": 7.665, "beta": 107.79}, "sites": [["K", "2a", 0, 0, 0], ["K", "4g", 0, 0.3285, 0], ["Bi", "4h", 0, 0.166, 0.5], ["In", "2d", 0, 0.5, 0.5], ["S", "4i", 0.2537, 0, 0.7084], ["S", "8j", 0.227, 0.3419, 0.7069]], "relaxed_in": "r²SCAN+rVV10", "starting_structure": "a calculated one from the Alexandria database"}, "ground_state": {"method": "r²SCAN+rVV10", "program": "dft", "energy_above_hull_meV_per_atom": 12, "magnetic_order": "none"}, "notes_on_the_results": {"notes": ["By Löwdin's projections, Bi's p orbital along the axis of Vzz holds 0.72 electrons, and the two across it 0.71 each on average. These counts move charge from anions to cations, so they compare only between sites with like neighbours, and to about 0.03 electron. In our tests an imbalance of under 0.2 electron followed the gradient poorly.", "Where the asymmetry is near 1, Vzz's sign and axis say little."]}, "run_times": {"this_property": ["r²SCAN+rVV10 single point with electric field gradients (12 atoms, 135 k-points, 800 eV cutoff): 33 s on 16 vCPUs (Intel Xeon).", "r²SCAN+rVV10 single point (12 atoms, 135 k-points): 6 s on 16 vCPUs (AMD EPYC).", "Together these used 10 vCPU-minutes."]}}